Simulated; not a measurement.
{"film": "amorphous In–Ga–Zn oxide (In:Ga:Zn = 1:4:1)", "defect": "two H in an oxygen vacancy", "method": "Plane-wave PAW DFT in VASP 6.6.1, with the potentials In_d, Ga_d_GW, Zn, O and H, at 450 eV, in a periodic amorphous cell of about 72 metal atoms, made self-consistent at the one k-point (¼, ¼, ¼). Each run begins with a rough one in PBEsol, which in a charged cell gives a BRMIX warning, as it starts from neutral atoms. Every run is a single point at a structure that r²SCAN relaxed in our DFT code, in a cell that a learned potential had quenched. A defect's structure is a minimum from a search about one site. It needn't be the lowest there, nor its charge the stable one. The cell has one defect for about 100 O, and a uniform background cancels any charge. Its O are matched to the perfect film's by the least movement, which also names any vacant site, and a distance from the defect is from the nearest of that site and its H. r²SCAN and LAK are meta-GGAs, and HSE06 is a screened hybrid. A hyperfine coupling, as ESR or ENDOR sees it, is between the cell's one unpaired electron and a nucleus, with the atoms at rest, scalar relativity and no spin–orbit coupling. It has an isotropic (Fermi contact) part and a dipolar one, and its principal values include both. The core's polarisation is included for O, and left out for the metals. The nuclear g-factors are 5.586 for ¹H, −0.758 for ¹⁷O, 1.231 for ¹¹⁵In, 1.344 for ⁶⁹Ga and 0.350 for ⁶⁷Zn, from PySCF's table. An atom's spin is that within its own sphere, so the atoms' spins add up to less than one, and H's small sphere holds only about 37% of a neutral H atom's. The spread is the share of the atoms over which the spin lies, by the participation ratio of their spins' sizes. The pattern's standard deviation is that in field of all the ESR lines together, resolved splittings included, from the couplings of all the cell's In, Ga and H, taken as those isotopes, over all directions, at a g of 2 and in a much greater field. It isn't one line's width, and where one nucleus gives most of it, ESR may see separate lines. In, Ga and Zn count as bonded to O within 2.65, 2.35 and 2.5 Å, and to H within 2.45, 2.2 and 2.25, and H to O within 1.3.", "film's_making": "The film is modelled by 8 cubic, periodic and stoichiometric cells of 174 atoms, with no surface and no hydrogen of their own. A learned potential cooled each from a melt, at 10 K/ps from 1,900 to 700 K, at no pressure. r²SCAN relaxed the cells to zero pressure, though a cube keeps a shear stress of about 1 GPa, and aged them: it put a vacancy (neutral, and +2) or a proton at each O, or a hydride beside each metal atom, relaxed, undid that and relaxed again, and kept any form that was over 0.04 eV lower with no O–O or metal–metal bond. A wider search can still find lower ones. A sputtered or ALD film isn't made so, and its structure may differ.", "known_errors": "Such a form is almost never the stable one, and many sites have none. Of about 2,100, 99% lay over the mean of the two neighbouring charges in HSE06, and a neutral H atom by 1.7 to 3.2 eV. In eight small radicals in r²SCAN, each element's largest principal values were on average within 3% of those of PySCF with all electrons. In another, whose spin lies in a p orbital of O, r²SCAN's isotropic part there was 50% too large, and HSE06's 4%. At a Zn with spin in its d shell, the core's term that is left out can exceed the isotropic coupling. In six defects' cells in r²SCAN, four k-points moved the largest isotropic coupling by at most 3%, though in three the gap closed, so a larger cell, which wasn't tried, might not hold the electron so. LAK's and HSE06's values are at r²SCAN's structure, and would differ at their own. No second code has repeated a film.", "lab_check": "Against the largest principal values at ten nuclei, of interstitial Zn in ZnSe, H in CaF₂, muonium in MgO and the radicals ZnH, GaO and InO, HSE06's median miss was 5%, with eight within 30%, which passes our bars of 15% and three quarters. r²SCAN's was 5%, and LAK's 6%. But the only Ga and In among them, in GaO and InO, were 46 and 68% too small in HSE06, 30 and 44% in r²SCAN, and 10 and 12% in LAK. We found no measured coupling of a vacancy, or in a film.", "series": "Hyperfine couplings: pairs of H in oxygen vacancies in amorphous In–Ga–Zn oxide (In:Ga:Zn = 1:4:1)", "cell": {"name": "cell 5, site 133", "atoms_with_no_defect": "In12 Ga48 Zn12 O102", "side_Å": 12.86, "film's_density_g/cm³": 5.53}, "charge": "+1", "hydrogen_is": "two H on metals", "metals_about_the_vacant_site_in_the_perfect_film": "Ga3Zn", "atoms_within_4_Å_of_the_defect_or_described_below,_by_their_numbers_in_this_cell,_xyz_in_Å": "the vacant site: -0.29 -0.25 -0.26; H 173: 0.00 0.00 0.00; H 174: -1.14 -1.80 -0.71; Ga 59: 1.15 0.33 -1.09; Zn 60: -1.13 -1.31 -2.40; Ga 55: -0.33 -0.40 1.73; O 165: -0.86 -3.27 -2.49; O 159: -2.25 -0.68 1.00; O 92: -0.20 -3.36 0.78; Ga 29: -2.53 0.62 -0.29; O 122: -2.04 0.31 -2.04; O 163: -0.09 1.37 2.25; O 124: -1.54 2.20 -0.03; O 171: 0.81 -0.57 -2.70; O 84: 1.28 -1.33 1.96; Zn 70: 0.44 -3.97 -0.94; O 169: 2.49 -0.94 -0.81; O 104: -2.88 -3.95 -0.36; O 81: 1.46 2.10 -1.12; Ga 48: -2.83 -3.64 -2.19; Ga 35: -1.58 -4.56 0.85; Ga 51: 2.80 -1.51 0.95; O 134: -3.16 -2.15 -3.37; Ga 22: -3.33 -2.01 1.86; Ga 46: -0.70 2.98 1.45; O 111: -0.98 -1.25 3.25; O 100: -4.73 -0.62 -1.24; Ga 20: 2.15 -1.96 -2.68; O 98: -2.65 -3.72 2.26; Zn 66: 0.20 -2.90 2.73; O 106: -0.94 -1.28 -4.52; O 107: 2.07 -3.67 -1.85; Ga 14: -0.34 -3.04 -4.32; O 116: -0.64 -5.71 -0.66; O 156: 3.82 1.16 0.07", "about_this_form": ["This form is a minimum in r²SCAN, but not in HSE06. Relaxing it in HSE06 in our DFT code led to another structure, with a move of 2.5 Å and a formation energy about 2.9 eV lower, whose highest electron lies in the conduction band. All values here, HSE06's included, are at r²SCAN's structure."], "electrons": "one fewer than O²⁻, OH⁻, H⁻ and H₂ need, as with a neutral H atom or a hole on O", "spin's_spread": {"r²SCAN": 0.028, "LAK": 0.028, "HSE06": 0.025}, "atom_with_the_most_spin_in_its_sphere": {"r²SCAN": "H 174", "LAK": "H 174", "HSE06": "H 174"}, "nuclei,_which_are_any_H_and_the_atoms_with_the_most_spin_or_contact_density": [{"nucleus": "¹H of atom 174", "neighbours_(and_how_many_O_each_metal_has)": "Zn at 1.77 Å (5 O); nearest O at 2.33 and 2.33 Å; H at 2.25 Å", "spin_in_s,_p_and_d": {"r²SCAN": "0.277 0.001 0.000", "LAK": "0.278 0.001 0.000", "HSE06": "0.293 0.001 0.000"}, "isotropic_coupling_MHz": {"r²SCAN": 1065, "LAK": 1064, "HSE06": 1109}, "principal_values_MHz": {"r²SCAN": [1062, 1066, 1067], "LAK": [1061, 1065, 1066], "HSE06": [1105, 1110, 1111]}}, {"nucleus": "¹H of atom 173", "neighbours_(and_how_many_O_each_metal_has)": "Ga at 1.62 Å (3 O), Ga at 1.81 Å (4 O); nearest O at 2.55 and 2.64 Å; H at 2.25 Å", "spin_in_s,_p_and_d": {"r²SCAN": "0.007 0.000 0.000", "LAK": "0.007 0.000 0.000", "HSE06": "0.007 0.000 0.000"}, "isotropic_coupling_MHz": {"r²SCAN": 27.4, "LAK": 26.2, "HSE06": 25.9}, "principal_values_MHz": {"r²SCAN": [22.9, 23.8, 35.3], "LAK": [21.8, 22.7, 34.0], "HSE06": [21.1, 22.0, 34.6]}}, {"nucleus": "¹⁷O of atom 165", "neighbours_(and_how_many_O_each_metal_has)": "Ga at 1.91 Å (4 O), Zn at 1.99 Å (5 O), Ga at 2.02 Å (5 O), Zn at 2.14 Å (4 O)", "from_the_defect_Å": 2.33, "in_the_perfect_film": "Ga at 1.93 Å (4 O), Zn at 1.94 Å (5 O), Ga at 2.01 Å (5 O), Zn at 2.15 Å (4 O)", "moved_from_there_Å": 0.25, "spin_in_s,_p_and_d": {"r²SCAN": "0.006 0.103 0.000", "LAK": "0.006 0.107 0.000", "HSE06": "0.007 0.100 0.000"}, "isotropic_coupling_MHz": {"r²SCAN": -53.6, "LAK": -57.6, "HSE06": -51.6}, "principal_values_MHz": {"r²SCAN": [-33.4, -33.6, -93.9], "LAK": [-37.9, -38.0, -96.8], "HSE06": [-31.7, -31.9, -91.1]}}, {"nucleus": "⁶⁷Zn of atom 60", "neighbours": "O at 1.88, 1.99, 2.10, 2.12 and 2.39 Å; H at 1.77 Å; nearest metal Ga at 2.70 Å", "from_the_defect_Å": 1.77, "in_the_perfect_film": "O at 1.89, 1.94, 2.04, 2.20 and 2.34 Å; nearest metal Ga at 2.76 Å", "moved_from_there_Å": 0.35, "spin_in_s,_p_and_d": {"r²SCAN": "-0.007 0.020 0.082", "LAK": "-0.008 0.018 0.087", "HSE06": "-0.004 0.024 0.070"}, "isotropic_coupling_MHz": {"r²SCAN": -36.7, "LAK": -42.7, "HSE06": -26.9}, "principal_values_MHz": {"r²SCAN": [-15.1, -36.5, -58.4], "LAK": [-20.6, -42.3, -65.3], "HSE06": [-5.5, -28.6, -46.6]}}, {"nucleus": "¹⁷O of atom 92", "neighbours_(and_how_many_O_each_metal_has)": "Ga at 1.83 Å (5 O), Zn at 1.94 Å (4 O), Zn at 2.04 Å (5 O)", "from_the_defect_Å": 2.35, "in_the_perfect_film": "Ga at 1.82 Å (5 O), Zn at 1.92 Å (4 O), Zn at 2.03 Å (5 O)", "moved_from_there_Å": 0.08, "spin_in_s,_p_and_d": {"r²SCAN": "0.004 0.063 0.000", "LAK": "0.004 0.069 0.000", "HSE06": "0.003 0.056 0.000"}, "isotropic_coupling_MHz": {"r²SCAN": -28.4, "LAK": -32.9, "HSE06": -25.3}, "principal_values_MHz": {"r²SCAN": [-15.8, -16.0, -53.3], "LAK": [-20.0, -20.2, -58.6], "HSE06": [-14.2, -14.3, -47.6]}}, {"nucleus": "⁶⁹Ga of atom 59", "neighbours": "O at 1.81, 1.86 and 1.87 Å; H at 1.62 Å; nearest metal Ga at 2.95 Å", "from_the_defect_Å": 1.62, "in_the_perfect_film": "O at 1.80, 1.85, 1.86 and 1.89 Å; nearest metal Zn at 2.82 Å", "moved_from_there_Å": 0.06, "spin_in_s,_p_and_d": {"r²SCAN": "0.001 0.003 0.001", "LAK": "0.001 0.003 0.001", "HSE06": "0.001 0.003 0.001"}, "isotropic_coupling_MHz": {"r²SCAN": 24.1, "LAK": 22.7, "HSE06": 23.9}, "principal_values_MHz": {"r²SCAN": [21.7, 22.4, 28.2], "LAK": [20.4, 21.0, 26.7], "HSE06": [21.4, 22.1, 28.1]}}, {"nucleus": "⁶⁷Zn of atom 70", "neighbours": "O at 1.89, 1.94, 2.07 and 2.14 Å; nearest metal Ga at 2.76 Å", "from_the_defect_Å": 2.69, "in_the_perfect_film": "O at 1.89, 1.92, 2.10 and 2.15 Å; nearest metal Ga at 2.76 Å", "moved_from_there_Å": 0.11, "spin_in_s,_p_and_d": {"r²SCAN": "-0.002 -0.002 0.001", "LAK": "-0.002 -0.002 0.000", "HSE06": "-0.001 -0.002 0.000"}, "isotropic_coupling_MHz": {"r²SCAN": -6.3, "LAK": -6.8, "HSE06": -6.0}, "principal_values_MHz": {"r²SCAN": [-6.0, -6.4, -6.5], "LAK": [-6.5, -7.0, -7.1], "HSE06": [-5.8, -6.1, -6.2]}}, {"nucleus": "⁶⁹Ga of atom 29", "neighbours": "O at 1.85, 1.85, 1.88 and 1.88 Å; nearest metal Ga at 3.02 Å", "from_the_defect_Å": 2.41, "in_the_perfect_film": "O at 1.87, 1.88, 1.89, 1.99 and 2.13 Å; nearest metal Zn at 2.91 Å", "moved_from_there_Å": 0.26, "spin_in_s,_p_and_d": {"r²SCAN": "-0.001 -0.002 0.000", "LAK": "-0.001 -0.002 0.000", "HSE06": "-0.001 -0.002 -0.001"}, "isotropic_coupling_MHz": {"r²SCAN": -16.2, "LAK": -19.2, "HSE06": -16.0}, "principal_values_MHz": {"r²SCAN": [-15.7, -16.3, -16.5], "LAK": [-18.6, -19.3, -19.7], "HSE06": [-15.4, -16.1, -16.3]}}], "ESR_pattern's_standard_deviation_mT": {"whole": {"r²SCAN": 19.1, "LAK": 19.1, "HSE06": 19.9}, "without_the_nucleus_that_adds_most": {"r²SCAN": 1.8, "LAK": 1.9, "HSE06": 1.6}}, "run_times": ["r²SCAN single point with spin, and hyperfine couplings, in VASP (175 atoms): 2,718 s on 16 vCPUs (AMD EPYC).", "LAK single point with spin, and hyperfine couplings, in VASP (175 atoms): 2,457 s on 16 vCPUs (Intel Xeon).", "HSE06 single point with spin, and hyperfine couplings, in VASP (175 atoms): 3,553 s on 32 vCPUs (Intel Xeon)."]}